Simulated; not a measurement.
{"material": "amorphous Ge₄₂Si₂₂Te₃₆", "nominal_atomic_percent": {"Ge": 42.0, "Si": 22.0, "Te": 36.0}, "how_its_cells_were_made": "A learned potential (a NEP) cooled 6 melts of about 100 atoms (starting temperature 1200 K) at 0.7 K/ps, under 0.3 GPa, and another, PET-MAD, annealed them. VASP, in r²SCAN+rVV10 without spin, then relaxed each glass's atoms and volume at 0 K. The melts were cooled under a load, which was chosen to bring six trial glasses near their measured densities. So fast a quench leaves more disorder than a real glass has, and the composition may really crystallise or unmix.", "cell": "Number 2 of 6. One cell's values scatter about the glass's.", "atoms_in_the_cell": {"Ge": 42, "Si": 22, "Te": 36}, "structure": {"method": "A learned potential's quench, last relaxed in r²SCAN+rVV10 by our DFT code.", "cubic_cell_side_angstrom": 14.168, "positions_angstrom": {"Ge": [[7.22, 6.58, 0.18], [2.95, 3.4, 5.16], [10.75, 6.55, 12.04], [1.11, 2.36, 12.05], [7.24, 3.26, 1.63], [11.43, 12.99, 6.02], [10.19, 7.46, 3.81], [9.52, 9.92, 0.76], [3.92, 5.69, 2.0], [10.99, 3.76, 2.88], [13.37, 9.58, 2.12], [4.76, 10.62, 4.47], [0.59, 10.73, 11.14], [9.61, 5.85, 14.16], [7.93, 13.45, 0.55], [11.16, 6.04, 1.94], [0.91, 3.08, 7.89], [6.79, 8.0, 12.44], [8.14, 10.03, 12.9], [12.6, 5.19, 11.07], [12.04, 8.61, 12.34], [4.69, 3.73, 12.47], [5.88, 9.07, 9.12], [9.51, 10.97, 11.08], [3.66, 13.09, 13.64], [5.62, 4.75, 0.47], [3.17, 8.06, 1.85], [7.05, 0.87, 2.26], [4.19, 8.36, 5.44], [1.51, 0.05, 13.01], [6.73, 8.09, 2.05], [2.56, 3.77, 2.71], [6.83, 11.54, 5.5], [8.11, 12.01, 9.35], [10.39, 10.78, 5.54], [1.32, 8.34, 0.04], [12.04, 12.08, 13.81], [7.34, 10.39, 7.65], [0.12, 3.41, 1.83], [9.1, 3.42, 0.04], [3.45, 13.79, 7.02], [3.48, 1.64, 1.81]], "Si": [[0.22, 8.48, 12.02], [7.43, 13.8, 6.08], [11.39, 9.74, 10.31], [5.21, 12.24, 11.95], [9.42, 6.76, 9.98], [12.93, 11.39, 9.69], [10.74, 8.21, 8.68], [6.87, 13.48, 10.8], [8.53, 0.05, 12.47], [8.72, 9.0, 2.82], [0.14, 12.22, 12.99], [9.36, 9.24, 7.09], [2.55, 10.85, 9.79], [5.61, 0.83, 7.08], [8.63, 11.03, 3.94], [11.84, 4.76, 8.83], [7.13, 7.3, 10.2], [9.41, 12.05, 1.92], [10.49, 12.91, 12.14], [4.56, 10.25, 10.81], [11.79, 9.78, 0.21], [6.62, 11.65, 13.75]], "Te": [[13.05, 3.22, 4.29], [10.84, 1.86, 1.14], [12.17, 13.7, 10.42], [5.92, 5.29, 9.4], [2.22, 4.22, 13.53], [12.76, 2.9, 12.27], [12.42, 6.78, 7.39], [4.17, 8.32, 12.42], [1.51, 5.22, 6.48], [4.05, 7.34, 8.16], [1.83, 9.35, 7.92], [9.33, 4.52, 8.83], [5.5, 10.45, 1.57], [1.89, 7.9, 4.24], [5.38, 3.19, 6.22], [13.7, 6.76, 1.59], [1.02, 0.62, 1.45], [0.67, 6.49, 10.6], [6.15, 1.41, 9.53], [4.96, 1.29, 13.8], [2.85, 13.36, 9.54], [11.86, 12.75, 2.22], [2.71, 12.06, 5.23], [13.59, 12.0, 7.34], [12.57, 2.5, 8.06], [8.67, 2.5, 11.84], [8.81, 0.67, 4.26], [8.47, 7.21, 5.9], [2.52, 2.93, 9.9], [1.56, 1.25, 6.04], [1.4, 10.98, 0.71], [12.12, 9.03, 4.66], [8.5, 4.38, 3.65], [5.61, 6.53, 3.92], [9.4, 13.8, 7.83], [4.84, 14.14, 3.35]]}}, "density": {"method": "The volume that VASP's r²SCAN+rVV10 gave after the learned potential's quench.", "known_error": "It was about 4% under the measured density in 32 chalcogenide glasses and films.", "g_per_cm3": 4.82}, "thermal_conductivity": {"method": "Calculated by the harmonic theory of Allen and Feldman, in r²SCAN+rVV10 without spin, by our plane-wave PAW DFT code. That relaxed the cell's atoms again at its volume, to 0.003 eV/Å, and found its force constants by perturbation theory, at 300 eV and Γ. They were interpolated to 4×4×4 wavevectors, with the long-ranged forces of the Born charges. A mode's diffusivity sums its couplings to the others by the heat flux, and we gave that sum's delta function a Gaussian's standard deviation of 0.45 meV, which is four spacings of the lower half of the modes. The modes have Bose–Einstein statistics, and the structure is frozen at every temperature. Anharmonicity, the long free paths of sound waves, any electrons' heat and a film's interfaces are left out.", "known_error": "It usually reads low, and it failed its check on changes. For about 35 chalcogenide glasses and films at room temperature, it gave a median of about 0.75 of the measured value, and 0.6 to 1.15 for eight in ten. Most bulk selenides read about 0.7, as did Ge₂Sb₂Te₅, the best-measured film, while one laboratory's films and two Te-rich glasses mostly read high. It followed the changes among bulk Ge–Ga–Se glasses, but among like tellurides it did worse than assuming none. Other temperatures are unchecked, and many such glasses soften or crystallise below 600 K.", "at_300_k_w_per_m_k": 0.171, "along_x_y_and_z_at_300_k_w_per_m_k": [0.172, 0.16, 0.18], "by_temperature_w_per_m_k": {"100 K": 0.151, "150 K": 0.162, "200 K": 0.167, "250 K": 0.169, "300 K": 0.171, "400 K": 0.172, "500 K": 0.173, "600 K": 0.173}}, "dielectric_response": {"method": "Perturbation theory in r²SCAN+rVV10 by our DFT code, on one shifted k-point, with the ions' part from the harmonic modes at Γ. One soft mode can dominate that part in a cell.", "known_error": "These weren't checked against measurements, and defect levels in a quenched cell's gap can inflate them. In 99 chalcogenide cells the electronic constant was a median 6% above that of a method in VASP, and the static one 9%. In this cell, the program warned that the k-points may be too few for this response.", "electronic_dielectric_constant": 16.5, "static_dielectric_constant": 22.2, "mean_born_charges_e": {"Ge": 0.97, "Si": 0.57, "Te": -1.49}}, "run_times": ["r²SCAN+rVV10 relaxation, perturbation theory with a field and Allen–Feldman sums in our DFT code (100 atoms): 945 s on 16 vCPUs (AMD EPYC)."]}